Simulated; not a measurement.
{"material": "Pm-3m LuMg(110) on Pnma Pt₃Ge₂(100)", "family": "joints between two conductors", "design": {"substrate": "Pt3Ge2", "film": "LuMg", "fit": 1}, "method": "One abrupt interface between two stoichiometric slabs in vacuum, at 0 K, with the film strained to the substrate. Indices are on the axes of each space group's standard setting. Each crystal was relaxed beforehand in r²SCAN+rVV10 in VASP. The learned potential PET-MAD ranked its faces and endings, and with D3 chose the arrangement, and but for magnetic metals and some other magnets set the film's thinning and inner displacements and each slab's far face, which DFT holds as they are. r²SCAN+rVV10 in our DFT code (PAW, 480 eV, dipole correction) relaxed up to 6 Å on each side of the interface, and the same atoms of each slab alone, for up to three pairs of endings. The values are those of the pair with the highest work of separation less the cost of its two cuts, which is the potential's less what the bare slabs gain in DFT.", "check_against_measurements": {"summary": "The works were compared with published values for 30 pairs. The 6 pairs of solid elements, whose values rest on estimated surface energies, were 0.27 J/m² off (root mean square), but the 24 of a metal on a carbide, nitride or boride, mostly measured as liquid drops and then raised by 28% (the median by which the solid metals' calculated surface energies exceed their liquids' measured surface tensions), were 1.3 J/m² too high on average, and their differences hardly beat predicting none (1.15 against 1.26 J/m²). The work functions of 41 faces, nearly all of elements, were 0.31 eV off, and 0.11 eV too low on average. Works between other compounds, and the distance, are unchecked. About a fifth of the library was added after this comparison: most of its magnets, ordered alloys and semimetals, every crystal of over 24 atoms, and those with Pr, Nd or a noble gas.", "properties": {"work of separation": {"bar": "missed, with an error in a change of 1.18 J/m², against a bar of 0.45 and 1.44 for predicting no change", "least_change_taken_as_resolved": "1.45 J/m²"}, "contact potential": {"bar": "missed, with an error in a change of 0.41 eV, against a bar of 0.30 and 0.82 for predicting no change", "least_change_taken_as_resolved": "0.45 eV"}}}, "known_limit": "Where our DFT code holds a lanthanide's 4f shell in the core, it uses pslibrary's PAW files with an added f projector. That projector was set by agreement with VASP, so a repeat in VASP isn't wholly independent.", "warnings": ["The 4f electrons of Lu are held in the core, as for a trivalent atom, by pslibrary's PAW files with an added f projector that was set by agreement with VASP.", "Only those faces of Pt₃Ge₂ that have small cells were tried, so it may have one of lower energy.", "Nothing tests how far the two crystals would react in time, or whether this interface could be grown. Other faces, endings or oxygen contents can give very different values."], "substrate": {"formula": "Pt3Ge2", "space_group": "Pnma", "lattice_lengths_A": [12.284, 7.568, 6.879], "face": "(100)", "cells_in_the_ending": 1, "outer_planes_before_relaxing": "Pt₄, Ge₄ at 1.1 Å, Pt₄ at 2.2 Å", "on_the_relaxed_bare_face": "each element's outermost atom lies at a depth of 0.0 Å for Pt and 0.6 Å for Ge", "bare_work_function_eV": 5.06}, "film": {"formula": "LuMg", "space_group": "Pm-3m", "lattice_lengths_A": [3.71, 3.71, 3.71], "face": "(110)", "cells_in_the_ending": 1, "outer_planes_before_relaxing": "LuMg, LuMg at 2.6 Å", "on_the_relaxed_bare_face": "each element's outermost atom lies at a depth of 0.0 Å for Mg and 0.2 Å for Lu", "note": "The lattice lengths are the unstrained crystal's, and the bare levels the strained film's.", "bare_work_function_eV": 3.9}, "fit": "8 cells of LuMg(110) on 3 of Pt₃Ge₂(100), with [001] along [010], in 156.2 Å² and 200 atoms; the film is strained by +2.0% and −1.7% in the plane and −0.5% along its normal", "values": {"work_of_separation_J_per_m2": 3.81, "shortest_distance_across_A": 2.62, "contact_potential_eV": -1.16}, "standard_errors": {}, "definitions": {"work_of_separation_J_per_m2": "The energy to part the interface into two relaxed slabs, with the film still strained.", "shortest_distance_across_A": "The shortest distance between an atom of the substrate and one of the film.", "contact_potential_eV": "The film's work function less the substrate's, on the bare faces that join."}, "search": ["the learned potential PET-MAD, with D3's dispersion, relaxed 32 placings of 2 pairs of endings, and has a work of separation of 3.88 J/m² for this one", "Pt₃Ge₂ ends, before relaxing and in one cell of its face, in Pt₄, Ge₄ at 1.1 Å, Pt₄ at 2.2 Å", "LuMg ends, before relaxing and in one cell of its face, in LuMg, LuMg at 2.6 Å"], "other_endings": ["in the same DFT with Pt₃Ge₂ ending in Pt₂, Ge₄ at 0.4 Å, Pt₂ at 0.8 Å, Pt₄ at 2.4 Å, which ranks 0.48 J/m² behind: contact potential −1.17 eV and work of separation 3.33 J/m², with a bare work function of 5.07 eV for Pt₃Ge₂ and Mg–Pt nearest across (its joined cell's furthest atom, of Pt, moved 0.99 Å)"], "bonding": "shortest distance across 2.62 Å (Mg–Pt, the film's atom first); contacts within 1.17 times their covalent radii and 0.7 Å of both atoms' shortest: Mg–Pt 7.7 per nm² at 2.62–2.67 Å, Lu–Pt 20.5 per nm² at 2.74–3.27 Å, Lu–Ge 7.7 per nm² at 2.82–3.06 Å", "structure": {"cell_A": [[0.0, 7.568, 0.0], [-20.637, 0.0, 0.0], [0.0, 0.0, 38.4]], "symbols": "Pt Pt Ge Ge Ge Ge Pt Pt Pt Pt Pt Pt Ge Ge Ge Ge Pt Pt Pt Pt Pt Pt Ge Ge Ge Ge Pt Pt Pt Pt Pt Pt Ge Ge Ge Ge Pt Pt Pt Pt Pt Pt Ge Ge Ge Ge Pt Pt Pt Pt Pt Pt Ge Ge Ge Ge Pt Pt Pt Pt Pt Pt Ge Ge Ge Ge Pt Pt Pt Pt Pt Pt Ge Ge Ge Ge Pt Pt Pt Pt Pt Pt Ge Ge Ge Ge Pt Pt Pt Pt Pt Pt Ge Ge Ge Ge Pt Pt Pt Pt Pt Pt Ge Ge Ge Ge Pt Pt Pt Pt Pt Pt Ge Ge Ge Ge Pt Pt Pt Pt Lu Mg Lu Mg Lu Mg Lu Mg Lu Mg Lu Mg Lu Mg Lu Mg Lu Mg Lu Mg Lu Mg Lu Mg Lu Mg Lu Mg Lu Mg Lu Mg Lu Mg Lu Mg Lu Mg Lu Mg Lu Mg Lu Mg Lu Mg Lu Mg Lu Mg Lu Mg Lu Mg Lu Mg Lu Mg Lu Mg Lu Mg Lu Mg Lu Mg Lu Mg Lu Mg Lu Mg Lu Mg Lu Mg Lu Mg Lu Mg", "substrate_atoms": 120, "positions_from_the_learned_potential_A": [[-8.04, 1.89, 7.6], [-10.88, 1.89, 7.6], [-12.89, 3.5, 7.89], [-12.9, 0.27, 7.88], [-9.46, 4.02, 7.99], [-9.46, 7.33, 8.0], [-7.45, 5.67, 8.24], [-11.45, 5.67, 8.27], [-7.73, 0.4, 9.88], [-7.74, 3.38, 9.88], [-11.2, 0.42, 9.9], [-11.2, 3.36, 9.9], [-7.72, 5.67, 10.82], [-11.19, 5.68, 10.86], [-9.45, 1.89, 11.06], [-12.92, 1.89, 11.1], [-9.45, 7.11, 12.09], [-9.45, 4.24, 12.09], [-12.91, 7.12, 12.11], [-12.91, 4.23, 12.1], [-9.27, 1.89, 13.6], [-13.08, 1.89, 13.62], [-11.17, 3.61, 13.98], [-11.17, 0.17, 13.98], [-7.77, 3.96, 14.07], [-7.77, 7.4, 14.06], [-9.64, 5.68, 14.51], [-12.72, 5.68, 14.52], [-9.57, 0.46, 16.02], [-9.57, 3.31, 16.02], [-12.77, 0.47, 16.02], [-12.77, 3.31, 16.02], [-9.52, 5.67, 17.04], [-12.83, 5.67, 17.04], [-7.72, 1.89, 17.11], [-11.16, 1.89, 17.5], [-7.78, 7.2, 18.22], [-7.77, 4.15, 18.22], [-11.18, 7.12, 18.42], [-11.19, 4.21, 18.42], [-1.16, 1.89, 7.6], [-4.0, 1.89, 7.6], [-6.01, 3.5, 7.89], [-6.02, 0.27, 7.88], [-2.59, 4.02, 7.99], [-2.58, 7.33, 8.0], [-0.57, 5.67, 8.24], [-4.57, 5.67, 8.27], [-0.85, 0.4, 9.88], [-0.86, 3.38, 9.88], [-4.32, 0.42, 9.9], [-4.32, 3.36, 9.9], [-0.85, 5.67, 10.82], [-4.31, 5.68, 10.86], [-2.57, 1.89, 11.06], [-6.04, 1.89, 11.1], [-2.57, 7.11, 12.09], [-2.57, 4.24, 12.09], [-6.03, 7.12, 12.11], [-6.03, 4.23, 12.1], [-2.42, 1.89, 13.6], [-6.17, 1.89, 13.59], [-4.27, 3.65, 14.01], [-4.27, 0.14, 14.0], [-0.86, 3.95, 14.05], [-0.86, 7.4, 14.05], [-2.74, 5.68, 14.52], [-5.86, 5.68, 14.5], [-2.46, 0.47, 16.01], [-2.46, 3.31, 16.01], [-6.03, 0.43, 15.93], [-6.03, 3.35, 15.93], [-2.53, 5.67, 17.03], [-6.01, 5.68, 17.12], [-0.84, 1.89, 17.48], [-4.33, 1.89, 17.08], [-0.88, 7.12, 18.42], [-0.88, 4.22, 18.42], [-4.24, 7.2, 18.19], [-4.25, 4.15, 18.2], [-14.92, 1.89, 7.6], [-17.76, 1.89, 7.6], [-19.77, 3.5, 7.89], [-19.78, 0.27, 7.88], [-16.34, 4.02, 7.99], [-16.34, 7.33, 8.0], [-14.33, 5.67, 8.24], [-18.33, 5.67, 8.27], [-14.61, 0.4, 9.88], [-14.62, 3.38, 9.88], [-18.08, 0.42, 9.9], [-18.08, 3.36, 9.9], [-14.6, 5.67, 10.82], [-18.07, 5.68, 10.86], [-16.33, 1.89, 11.06], [-19.8, 1.89, 11.1], [-16.32, 7.11, 12.09], [-16.32, 4.24, 12.09], [-19.79, 7.12, 12.11], [-19.79, 4.23, 12.1], [-16.18, 1.89, 13.57], [-19.95, 1.89, 13.63], [-18.08, 3.64, 14.0], [-18.08, 0.14, 13.99], [-14.6, 3.96, 14.07], [-14.6, 7.4, 14.06], [-16.5, 5.68, 14.49], [-19.61, 5.68, 14.53], [-16.35, 0.43, 15.92], [-16.36, 3.35, 15.92], [-19.88, 0.46, 16.03], [-19.89, 3.32, 16.03], [-16.35, 5.68, 17.11], [-19.81, 5.67, 17.05], [-14.64, 1.89, 17.06], [-18.04, 1.89, 17.13], [-14.57, 7.19, 18.18], [-14.57, 4.16, 18.19], [-18.08, 7.21, 18.23], [-18.08, 4.14, 18.24], [-3.26, 5.68, 30.61], [-0.68, 0.0, 30.8], [-0.67, 5.68, 28.23], [-3.25, 0.0, 28.11], [-3.25, 5.68, 25.59], [-0.67, 0.0, 25.59], [-0.73, 5.67, 23.17], [-3.22, 0.12, 22.85], [-2.91, 5.68, 20.1], [-0.82, 0.3, 20.88], [-18.73, 5.68, 30.61], [-16.16, 0.0, 30.8], [-16.15, 5.68, 28.23], [-18.73, 0.0, 28.11], [-18.73, 5.68, 25.59], [-16.15, 0.0, 25.59], [-16.1, 5.68, 23.02], [-18.77, 7.53, 22.83], [-19.43, 5.68, 20.08], [-16.29, 7.45, 20.2], [-13.57, 5.68, 30.61], [-11.0, 0.0, 30.8], [-10.99, 5.68, 28.23], [-13.57, 0.0, 28.11], [-13.57, 5.68, 25.59], [-10.99, 0.0, 25.59], [-11.06, 5.68, 23.18], [-13.55, 0.12, 22.85], [-13.23, 5.68, 20.1], [-11.14, 0.29, 20.88], [-8.41, 5.68, 30.61], [-5.84, 0.0, 30.8], [-5.83, 5.68, 28.23], [-8.41, 0.0, 28.11], [-8.41, 5.68, 25.59], [-5.83, 0.0, 25.59], [-5.78, 5.68, 23.02], [-8.45, 7.53, 22.83], [-9.11, 5.68, 20.08], [-5.98, 7.44, 20.18], [-3.26, 1.89, 30.61], [-0.68, 3.78, 30.8], [-0.67, 1.89, 28.23], [-3.25, 3.78, 28.11], [-3.25, 1.89, 25.59], [-0.67, 3.79, 25.59], [-0.59, 1.9, 23.28], [-3.23, 3.67, 22.85], [-3.27, 1.9, 19.77], [-0.82, 3.49, 20.87], [-18.73, 1.89, 30.61], [-16.16, 3.78, 30.8], [-16.15, 1.89, 28.23], [-18.73, 3.78, 28.11], [-18.73, 1.89, 25.59], [-16.15, 3.79, 25.59], [-16.22, 1.89, 22.87], [-18.76, 3.82, 22.83], [-18.92, 1.9, 19.92], [-16.29, 3.93, 20.21], [-13.57, 1.89, 30.61], [-11.0, 3.78, 30.8], [-10.99, 1.89, 28.23], [-13.57, 3.78, 28.11], [-13.57, 1.89, 25.59], [-10.99, 3.79, 25.59], [-10.91, 1.89, 23.28], [-13.55, 3.67, 22.85], [-13.58, 1.9, 19.75], [-11.14, 3.5, 20.89], [-8.41, 1.89, 30.61], [-5.84, 3.78, 30.8], [-5.83, 1.89, 28.23], [-8.41, 3.78, 28.11], [-8.41, 1.89, 25.59], [-5.83, 3.79, 25.59], [-5.9, 1.89, 22.86], [-8.45, 3.82, 22.83], [-8.63, 1.9, 19.9], [-5.98, 3.92, 20.2]], "relaxed_positions_A": [[-8.04, 1.89, 7.6], [-10.88, 1.89, 7.6], [-12.89, 3.5, 7.89], [-12.9, 0.27, 7.88], [-9.46, 4.02, 7.99], [-9.46, 7.33, 8.0], [-7.45, 5.67, 8.24], [-11.45, 5.67, 8.27], [-7.73, 0.4, 9.88], [-7.74, 3.38, 9.88], [-11.2, 0.42, 9.9], [-11.2, 3.36, 9.9], [-7.72, 5.67, 10.82], [-11.19, 5.68, 10.86], [-9.45, 1.89, 11.06], [-12.92, 1.89, 11.1], [-9.45, 7.11, 12.09], [-9.45, 4.24, 12.09], [-12.91, 7.12, 12.11], [-12.91, 4.23, 12.1], [-9.25, 1.89, 13.61], [-13.11, 1.89, 13.63], [-11.18, 3.58, 14.0], [-11.18, 0.2, 14.0], [-7.76, 3.98, 14.07], [-7.76, 7.37, 14.07], [-9.68, 5.68, 14.49], [-12.68, 5.68, 14.51], [-9.51, 0.47, 16.02], [-9.51, 3.32, 16.02], [-12.84, 0.46, 16.03], [-12.84, 3.32, 16.03], [-9.55, 5.68, 17.02], [-12.8, 5.68, 17.04], [-7.64, 1.89, 17.11], [-11.17, 1.89, 17.29], [-7.79, 7.17, 18.2], [-7.79, 4.18, 18.2], [-11.16, 7.17, 18.49], [-11.16, 4.18, 18.49], [-1.16, 1.89, 7.6], [-4.0, 1.89, 7.6], [-6.01, 3.5, 7.89], [-6.02, 0.27, 7.88], [-2.59, 4.02, 7.99], [-2.58, 7.33, 8.0], [-0.57, 5.67, 8.24], [-4.57, 5.67, 8.27], [-0.85, 0.4, 9.88], [-0.86, 3.38, 9.88], [-4.32, 0.42, 9.9], [-4.32, 3.36, 9.9], [-0.85, 5.67, 10.82], [-4.31, 5.68, 10.86], [-2.57, 1.89, 11.06], [-6.04, 1.89, 11.1], [-2.57, 7.11, 12.09], [-2.57, 4.24, 12.09], [-6.03, 7.12, 12.11], [-6.03, 4.23, 12.1], [-2.36, 1.89, 13.62], [-6.24, 1.89, 13.6], [-4.28, 3.59, 13.98], [-4.28, 0.19, 13.98], [-0.86, 3.98, 14.08], [-0.86, 7.37, 14.08], [-2.79, 5.68, 14.49], [-5.82, 5.68, 14.48], [-2.5, 0.46, 16.02], [-2.5, 3.32, 16.02], [-6.0, 0.42, 15.95], [-6.0, 3.36, 15.95], [-2.52, 5.68, 17.03], [-5.99, 5.68, 17.12], [-0.85, 1.89, 17.3], [-4.37, 1.89, 17.14], [-0.86, 7.16, 18.49], [-0.86, 4.19, 18.49], [-4.22, 7.19, 18.23], [-4.22, 4.16, 18.23], [-14.92, 1.89, 7.6], [-17.76, 1.89, 7.6], [-19.77, 3.5, 7.89], [-19.78, 0.27, 7.88], [-16.34, 4.02, 7.99], [-16.34, 7.33, 8.0], [-14.33, 5.67, 8.24], [-18.33, 5.67, 8.27], [-14.61, 0.4, 9.88], [-14.62, 3.38, 9.88], [-18.08, 0.42, 9.9], [-18.08, 3.36, 9.9], [-14.6, 5.67, 10.82], [-18.07, 5.68, 10.86], [-16.33, 1.89, 11.06], [-19.8, 1.89, 11.1], [-16.32, 7.11, 12.09], [-16.32, 4.24, 12.09], [-19.79, 7.12, 12.11], [-19.79, 4.23, 12.1], [-16.13, 1.89, 13.58], [-20.01, 1.89, 13.64], [-18.08, 3.6, 13.98], [-18.08, 0.19, 13.98], [-14.59, 3.99, 14.07], [-14.6, 7.36, 14.07], [-16.56, 5.68, 14.46], [-19.58, 5.68, 14.5], [-16.32, 0.42, 15.93], [-16.32, 3.36, 15.93], [-19.84, 0.46, 16.03], [-19.84, 3.32, 16.03], [-16.34, 5.67, 17.1], [-19.81, 5.68, 17.03], [-14.7, 1.89, 17.13], [-17.96, 1.89, 17.11], [-14.56, 7.17, 18.21], [-14.56, 4.18, 18.21], [-18.08, 7.19, 18.22], [-18.08, 4.16, 18.22], [-3.34, 5.68, 30.76], [-0.76, -0.0, 30.95], [-0.76, 5.67, 28.38], [-3.34, -0.0, 28.26], [-3.33, 5.68, 25.74], [-0.76, -0.0, 25.74], [-0.75, 5.68, 23.31], [-3.31, 0.05, 22.91], [-2.85, 5.68, 20.06], [-0.82, 0.21, 21.04], [-18.82, 5.68, 30.76], [-16.24, -0.0, 30.95], [-16.24, 5.67, 28.38], [-18.81, -0.0, 28.26], [-18.81, 5.68, 25.74], [-16.23, -0.0, 25.74], [-16.22, 5.68, 23.13], [-18.83, 7.61, 22.83], [-19.47, 5.68, 20.03], [-16.32, 7.58, 20.18], [-13.66, 5.68, 30.76], [-11.08, -0.0, 30.95], [-11.08, 5.67, 28.38], [-13.65, -0.0, 28.26], [-13.65, 5.68, 25.74], [-11.07, -0.0, 25.74], [-11.07, 5.68, 23.31], [-13.63, 0.05, 22.9], [-13.17, 5.68, 20.05], [-11.15, 0.21, 21.04], [-8.5, 5.68, 30.76], [-5.92, -0.0, 30.95], [-5.92, 5.67, 28.38], [-8.49, -0.0, 28.26], [-8.49, 5.68, 25.74], [-5.91, -0.0, 25.74], [-5.91, 5.68, 23.12], [-8.52, 7.62, 22.84], [-9.15, 5.68, 20.04], [-6.02, 7.57, 20.16], [-3.34, 1.89, 30.76], [-0.76, 3.78, 30.95], [-0.76, 1.89, 28.38], [-3.34, 3.78, 28.26], [-3.33, 1.89, 25.74], [-0.76, 3.78, 25.74], [-0.73, 1.89, 23.4], [-3.31, 3.73, 22.91], [-2.88, 1.89, 19.55], [-0.82, 3.58, 21.04], [-18.82, 1.89, 30.76], [-16.24, 3.78, 30.95], [-16.24, 1.89, 28.38], [-18.81, 3.78, 28.26], [-18.81, 1.89, 25.74], [-16.23, 3.78, 25.74], [-16.23, 1.89, 23.12], [-18.83, 3.74, 22.84], [-19.42, 1.89, 19.53], [-16.32, 3.77, 20.18], [-13.66, 1.89, 30.76], [-11.08, 3.78, 30.95], [-11.08, 1.89, 28.38], [-13.65, 3.78, 28.26], [-13.65, 1.89, 25.74], [-11.07, 3.78, 25.74], [-11.06, 1.89, 23.41], [-13.63, 3.73, 22.9], [-13.22, 1.89, 19.53], [-11.15, 3.57, 21.04], [-8.5, 1.89, 30.76], [-5.92, 3.78, 30.95], [-5.92, 1.89, 28.38], [-8.49, 3.78, 28.26], [-8.49, 1.89, 25.74], [-5.91, 3.78, 25.74], [-5.91, 1.89, 23.12], [-8.52, 3.74, 22.84], [-9.11, 1.89, 19.51], [-6.02, 3.78, 20.16]], "largest_force_eV_per_A": 0.039}, "run_times": ["structure search with the learned potential PET-MAD and D3 (200 atoms): 345 s on 16 vCPUs (AMD EPYC).", "r²SCAN+rVV10 relaxation of a slab in our DFT code, 2 runs (200 atoms): 1,940 to 3,908 s each on 60 vCPUs (Intel Xeon).", "r²SCAN+rVV10 single point of a slab in our DFT code, 2 runs (200 atoms): 632 to 679 s each on 60 vCPUs (AMD EPYC).", "r²SCAN+rVV10 relaxation of a slab in our DFT code, 2 runs (120 atoms): 194 to 222 s each on 16 vCPUs (AMD EPYC).", "r²SCAN+rVV10 single point of a slab in our DFT code, 2 runs (120 atoms): 125 to 142 s each on 16 vCPUs (AMD EPYC).", "r²SCAN+rVV10 relaxation of a slab in our DFT code (80 atoms): 160 s on 16 vCPUs (AMD EPYC).", "r²SCAN+rVV10 single point of a slab in our DFT code (80 atoms): 202 s on 16 vCPUs (AMD EPYC).", "a step, with no result as it stopped with an error, 4 runs: 3 to 4 s each on 16 vCPUs (AMD EPYC)."]}